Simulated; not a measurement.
{"material": "amorphous Ge₂₆Se₇₄", "family": "selector and phase-change alloys", "design": {"base": "Se", "second": "Ge", "second_percent": 26, "third": null, "third_percent": 0, "fourth": null, "fourth_percent": 0}, "nominal_atomic_percent": {"Ge": 26.0, "Se": 74.0}, "method": "A learned potential (a NEP) cooled 6 melts of about 100 atoms (starting temperature 1200 K) at 0.7 K/ps, under 0.3 GPa, and another, PET-MAD, annealed them. r²SCAN+rVV10 then relaxed each glass's atoms and volume at 0 K. The melts were cooled under a load, which was chosen to bring six trial glasses near their measured densities. So fast a quench leaves more disorder than a real glass has, and the composition may really crystallise or unmix. VASP then calculated the cells in r²SCAN+rVV10 at one k-point, without spin. A learned potential proposes how the ions follow a strain or a field, and directions in which it slides are pinned. That can leave one cell's modulus a fifth too high. The moduli are Voigt's averages, an upper bound. Neighbours are counted within 0.4 Å of the sum of their covalent radii but not across four-membered rings, and their means are over the atoms. The mean bond length averages each kind of bond's median. The formation energy is from the elements' crystals and molecules, with no correction. The electrons' responses are plain r²SCAN's. The spectrum is of independent electrons on a finer mesh, with the empty bands raised by HSE06's shift. Tauc's line is fitted where α is 100,000 to 400,000 per cm. The index is at 1550 nm, from that spectrum alone. The index leaves out the defects' absorption, below the Tauc gap or under 0.25 eV in r²SCAN. A nearly gapless cell's index can be a fifth from the others'.", "check_against_measurements": {"summary": "Against measurements on chalcogenide films and glasses, this method's mean error, and its root-mean-square error in a change, were: density 3% low and 4% (32 cases, and 1 with no value); Young's modulus 14% low and 20% (32 cases); index 7% high and 11% (18 cases); dielectric constant κ 4% high and 24% (8 cases, and 2 with no value); Tauc gap 22% low and 29% (27 cases). Over amorphous materials of all sorts, they were 1% high and 2% for 50 bond lengths, and 1% high and 13% for 53 coordination numbers. Between like materials the Tauc gap did no better than predicting no change. There were too few cases to judge dielectric constant κ. No formation energy or thermal conductivity was compared.", "properties": {"density": {"bar": "met", "least_change_taken_as_resolved": "10%"}, "Young's modulus": {"bar": "missed, with an error in a change of 20%, against a bar of 13% and 44% for predicting no change", "least_change_taken_as_resolved": "22%"}, "refractive index": {"bar": "missed, with an error in a change of 11%, against a bar of 3.5% and 22% for predicting no change", "least_change_taken_as_resolved": "13%"}, "mean bond length": {"bar": "missed, with an error in a change of 2.7% among films, against a bar of 2% and 22% for predicting no change", "least_change_taken_as_resolved": "4%"}, "mean coordination number": {"bar": "missed, with an error in a change of 13% (15% among films), against a bar of 10% and 69% for predicting no change", "least_change_taken_as_resolved": "17%"}}, "failed": {"Tauc gap, between like materials": "an error in a change of 29%, against a bar of 9% and 24% for predicting no change"}}, "remarks": ["Tauc's line is fitted to the cells' mean r²SCAN spectrum of independent electrons, raised by that much, where α is 100,000 to 400,000 cm⁻¹."], "density_g_per_cm3": {"mean": 4.145, "standard_error": 0.024, "cells": 6}, "youngs_modulus_gpa": {"mean": 13.392, "standard_error": 0.468, "cells": 6}, "refractive_index": {"mean": 2.44, "standard_error": 0.028, "cells": 4}, "static_dielectric_constant": {"mean": 7.963, "standard_error": 0.465, "cells": 4}, "tauc_gap_ev": {"mean": 1.791, "standard_error": 0.049, "cells": 4}, "mean_coordination": {"mean": 2.52, "standard_error": 0.0, "cells": 6}, "mean_bond_length_angstrom": {"mean": 2.375, "standard_error": 0.001, "cells": 6}, "formation_energy_ev_per_atom": {"mean": -0.152, "standard_error": 0.002, "cells": 6}, "neighbours": {"Ge": {"Se": {"number": 4.0, "median_distance_angstrom": 2.38}}, "Se": {"Ge": {"number": 1.405, "median_distance_angstrom": 2.38}, "Se": {"number": 0.595, "median_distance_angstrom": 2.353}}}, "spectrum": {"note": "Near and below the gap it includes the defect states that so fast a quench leaves.", "photon_energy_ev": [0.8, 1.3, 1.8, 2.3, 2.8, 3.3, 3.8, 4.3, 4.8], "epsilon_2": [0.008, 0.068, 0.214, 1.156, 3.177, 5.023, 5.842, 5.128, 5.292]}, "notes_on_the_results": {"remarks": ["HSE06's highest filled and lowest empty levels at Γ, which may be a defect's, lie 2.19, 0.83, 1.76, 1.83 eV apart in the cells. It puts the six levels on each side of the gap 0.62 eV further apart, on average, than r²SCAN does.", "The cells' own indices are 2.360, 2.494, 2.454, 2.449, and those cells' mean density is 4.135 g/cm³."]}, "run_times": ["melt and quench on a learned NEP in LAMMPS, and an anneal on PET-MAD-S 1.6, 6 runs (100 atoms): 993 to 1,116 s each on 4 vCPUs (AMD EPYC).", "r²SCAN+rVV10 relaxation in VASP, 6 runs (100 atoms): 371 to 2,393 s each on 16 vCPUs (AMD EPYC, Intel Xeon).", "r²SCAN response to a field in VASP, 4 runs (100 atoms): 1,391 to 3,781 s each on 16 vCPUs (AMD EPYC, Intel Xeon).", "r²SCAN+rVV10 force constants in VASP, 4 runs (100 atoms): 448 to 1,057 s each on 16 vCPUs (AMD EPYC, Intel Xeon).", "r²SCAN+rVV10 elastic constants in VASP, 6 runs (100 atoms): 624 to 1,967 s each on 16 vCPUs (AMD EPYC, Intel Xeon).", "HSE06 levels in VASP, 4 runs (100 atoms): 123 to 212 s each on 16 vCPUs (AMD EPYC, Intel Xeon).", "r²SCAN optical spectrum in VASP, 4 runs (100 atoms): 357 to 948 s each on 16 vCPUs (AMD EPYC, Intel Xeon)."]}